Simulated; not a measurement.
{"formula": "FeGe(OH)6", "space_group": "P-1", "property": "relaxed structure and ground state", "method": {"name": "r²SCAN+U (U = 2.5 eV on Fe)", "program": "dft", "in_general": "The crystal is relaxed with density functional theory in a plane-wave PAW code, using r²SCAN+U, with spin. That is r²SCAN, a meta-GGA functional, with Dudarev's U of 1.4 eV on Ti, 1 eV on V, 1 eV on Cr, 1.7 eV on Mn, 2.5 eV on Fe, 2.3 eV on Co, 2.4 eV on Ni, 2.7 eV on Mo and 3 eV on W. DFT starts from a learned potential's guess (PET-MAD or PET-OMat) where that lies near the starting structure, and from the starting structure too where the guess goes far. A few collinear magnetic orders are tried wherever a moment survives, and the relaxation keeps the starting symmetry unless such an order, or an order of the orbitals, lowers it. All this is at 0 K, for perfectly ordered crystals, without zero-point energy, spin–orbit coupling or long-range dispersion forces. Each U acts on the metal's d orbitals, made orthogonal to its neighbours' orbitals. Shinagawa et al. fitted the values to oxides' enthalpies and cathodes' voltages (2026, arXiv:2611.35542), and we refitted V's and Fe's to measured enthalpies, since theirs act on other orbitals and are too strong on these. With a U the d electrons can settle in several states. So where a magnetic ion's electrons have a choice of orbitals, or a magnet has little or no gap, the DFT code searches for the lowest state within the cell. Where its orbitals have less symmetry than the crystal, the atoms are free to follow. Bonding puts some charge into orbitals that are formally empty, most often under 0.4 of an electron for each orbital and spin, but up to about 0.75 in those that point at the anions around trivalent or tetravalent Mn or Ni. So a d shell's printed occupations add up to more than its ion's count, by about 0.3 for a divalent ion in an oxide, 1 for a trivalent one, 2 for a tetravalent one, and 2 to 4.5 where it is formally empty.", "caveats": ["The reference energies of O₂, F₂, Cl₂ and each metal with a U, and most values of U, were fitted to measured formation enthalpies, which may have included this crystal's.", "Iron's U was chosen here to suit measured enthalpies, one measured voltage and the measured band gap of Fe₂O₃.", "The real crystal is in P4₂/n, with its H disordered. This is an ordered model of it."]}, "caution": "Some of these results are doubtful; see the notes after them.", "structure": {"cell": {"a": 7.449, "b": 7.538, "c": 7.556, "alpha": 90.18, "beta": 90.32, "gamma": 90.11}, "sites": [["Fe", "1a", 0, 0, 0], ["Fe", "1e", 0.5, 0.5, 0], ["Fe", "1f", 0.5, 0, 0.5], ["Fe", "1g", 0, 0.5, 0.5], ["Ge", "1b", 0, 0, 0.5], ["Ge", "1c", 0, 0.5, 0], ["Ge", "1d", 0.5, 0, 0], ["Ge", "1h", 0.5, 0.5, 0.5], ["O", "2i", 0.0572, 0.4267, 0.7686], ["O", "2i", 0.0718, 0.0731, 0.7301], ["O", "2i", 0.0831, 0.733, 0.9394], ["O", "2i", 0.0856, 0.7676, 0.5523], ["O", "2i", 0.2322, 0.0642, 0.4194], ["O", "2i", 0.2347, 0.4356, 0.0759], ["O", "2i", 0.2657, 0.081, 0.0593], ["O", "2i", 0.268, 0.4221, 0.4302], ["O", "2i", 0.414, 0.5542, 0.7315], ["O", "2i", 0.4183, 0.9431, 0.7664], ["O", "2i", 0.4303, 0.7697, 0.0712], ["O", "2i", 0.4371, 0.7319, 0.4301], ["H", "2i", 0.0642, 0.2956, 0.7603], ["H", "2i", 0.094, 0.7375, 0.8105], ["H", "2i", 0.1977, 0.0352, 0.7411], ["H", "2i", 0.2097, 0.762, 0.5097], ["H", "2i", 0.2378, 0.0585, 0.2893], ["H", "2i", 0.2392, 0.4399, 0.2067], ["H", "2i", 0.2611, 0.2124, 0.057], ["H", "2i", 0.2631, 0.2919, 0.4377], ["H", "2i", 0.2903, 0.5108, 0.7351], ["H", "2i", 0.3026, 0.7592, 0.0373], ["H", "2i", 0.4066, 0.8138, 0.7613], ["H", "2i", 0.4342, 0.7366, 0.3003]], "relaxed_in": "r²SCAN+U (U = 2.5 eV on Fe)", "starting_structure": "one from the Crystallography Open Database (Ross et al., American Mineralogist, 1988), to which we added H by geometry", "before_relaxation": {"space_group": "P1", "cell": {"a": 7.488, "b": 7.594, "c": 7.594, "alpha": 90, "beta": 90, "gamma": 90}, "sites": [["Fe", "1a", 0, 0, 0], ["Fe", "1a", 0, 0.5, 0.5], ["Fe", "1a", 0.5, 0, 0.5], ["Fe", "1a", 0.5, 0.5, 0], ["Ge", "1a", 0, 0, 0.5], ["Ge", "1a", 0, 0.5, 0], ["Ge", "1a", 0.5, 0, 0], ["Ge", "1a", 0.5, 0.5, 0.5], ["O", "1a", 0.065, 0.073, 0.268], ["O", "1a", 0.065, 0.427, 0.232], ["O", "1a", 0.083, 0.733, 0.057], ["O", "1a", 0.083, 0.767, 0.443], ["O", "1a", 0.233, 0.063, 0.579], ["O", "1a", 0.233, 0.437, 0.921], ["O", "1a", 0.267, 0.079, 0.937], ["O", "1a", 0.267, 0.421, 0.563], ["O", "1a", 0.417, 0.557, 0.267], ["O", "1a", 0.417, 0.943, 0.233], ["O", "1a", 0.435, 0.732, 0.573], ["O", "1a", 0.435, 0.768, 0.927], ["O", "1a", 0.565, 0.232, 0.073], ["O", "1a", 0.565, 0.268, 0.427], ["O", "1a", 0.583, 0.057, 0.767], ["O", "1a", 0.583, 0.443, 0.733], ["O", "1a", 0.733, 0.579, 0.437], ["O", "1a", 0.733, 0.921, 0.063], ["O", "1a", 0.767, 0.563, 0.079], ["O", "1a", 0.767, 0.937, 0.421], ["O", "1a", 0.917, 0.233, 0.557], ["O", "1a", 0.917, 0.267, 0.943], ["O", "1a", 0.935, 0.573, 0.768], ["O", "1a", 0.935, 0.927, 0.732], ["H", "1a", 0.0227, 0.1965, 0.2717], ["H", "1a", 0.098, 0.7688, 0.3135], ["H", "1a", 0.1963, 0.4359, 0.2196], ["H", "1a", 0.2124, 0.7271, 0.0308], ["H", "1a", 0.216, 0.0491, 0.7075], ["H", "1a", 0.2178, 0.462, 0.7939], ["H", "1a", 0.2824, 0.2997, 0.5176], ["H", "1a", 0.2879, 0.2068, 0.9522], ["H", "1a", 0.2896, 0.9767, 0.2244], ["H", "1a", 0.303, 0.7289, 0.5668], ["H", "1a", 0.4159, 0.6869, 0.2785], ["H", "1a", 0.4747, 0.7769, 0.803], ["H", "1a", 0.5237, 0.2194, 0.1962], ["H", "1a", 0.5886, 0.3134, 0.7201], ["H", "1a", 0.6963, 0.2832, 0.4233], ["H", "1a", 0.7091, 0.021, 0.7825], ["H", "1a", 0.7216, 0.7069, 0.4594], ["H", "1a", 0.726, 0.7974, 0.0222], ["H", "1a", 0.7762, 0.9521, 0.2918], ["H", "1a", 0.7836, 0.5463, 0.2072], ["H", "1a", 0.7914, 0.2798, 0.9815], ["H", "1a", 0.8034, 0.5682, 0.7798], ["H", "1a", 0.9015, 0.2142, 0.6851], ["H", "1a", 0.9726, 0.8023, 0.7243]]}}, "values": {"volume_Å3_per_atom": 7.58, "density_g_per_cm3": 3.61, "formation_energy_eV_per_atom": -1.356, "band_gap_eV": 2.81, "least_direct_gap_eV": 2.81, "magnetic_order": "ferrimagnetic", "net_spin_moment_μB_per_formula_unit": 0.0, "largest_atomic_spin_moment_μB": 3.52}, "notes_on_the_results": {"notes": ["Relaxed FeGe(OH)₆: space group P-1, 56 atoms in the primitive cell, 7.58 Å³ per atom, 3.61 g/cm³", "The crystal began in space group P1 with 56 atoms in the primitive cell, and ended within 0.03 Å of this higher symmetry.", "Neighbours: Fe1, Fe2, Fe3 and Fe4 have 6 O at 2.12 to 2.18 Å [FeO₆ octahedron, angles 84 to 96°]. Ge1, Ge2, Ge3 and Ge4 have 6 O at 1.88 to 1.92 Å [GeO₆ octahedron]. O1, O2, O3, O4, O5, O6, O7, O8, O9, O10, O11 and O12 have 1 H at 0.98 to 0.99 Å, 1 Ge at 1.88 to 1.92 Å and 1 Fe at 2.12 to 2.18 Å (Ge–O–Fe 134 to 139°). H1, H6, H7, H8 and H12 have 1 O at 0.98 to 0.99 Å, and face 1 O at 1.69 to 1.75 Å (O–H···O 170 to 176°). H2, H3, H4, H5, H9, H10 and H11 have 1 O at 0.98 to 0.99 Å, and face 1 O at 1.76 to 1.97 Å (O–H···O 171 to 175°). The shortest Fe–Ge distance is 3.72 Å.", "DFT ends in this structure both from the starting structure and from a learned potential's guess.", "Formation energy: −1.356 eV per atom, from Fe's fitted energy, Ge (space group Fd-3m), O₂'s fitted energy and H₂ molecules.", "Magnetism: undecided, since the lowest states are too close to rank with confidence. One has a net moment of 2.0 μB per formula unit, and the results here are for another, which is ferrimagnetic, with no net moment. Its opposed Fe moments are equal, as in an antiferromagnet, and it counts as ferrimagnetic only because no symmetry relates their sites. Spins are opposed in all of the Fe1–Fe3 pairs at 5.29 Å and in all of the Fe2–Fe4 pairs at 5.29 Å. The moments within atomic spheres, whose radii are about 0.4 of each atom's shortest bond and so grow with it, are Fe4 3.52, Fe1 −3.50, Fe2 −3.50, Fe3 3.51 μB.", "This is the lowest state found from 34 collinear starts. On the structure relaxed from parallel spins, rougher runs with fewer k-points give the states these energies in meV per Fe, by the share of pairs that are opposed: this order (all of Fe2–Fe4 at 5.29 Å, all of Fe1–Fe3 at 5.29 Å, none of Fe3–Fe4 at 5.30 Å and all of Fe2–Fe3 at 5.33 Å), −0.8; half of Fe2–Fe4 at 5.29 Å, half of Fe1–Fe3 at 5.29 Å, half of Fe3–Fe4 at 5.30 Å and all of Fe2–Fe3 at 5.33 Å, −0.7; none of Fe2–Fe4 at 5.29 Å, none of Fe1–Fe3 at 5.29 Å, all of Fe3–Fe4 at 5.30 Å and all of Fe2–Fe3 at 5.33 Å, −0.7; parallel, 0. With each relaxed and with the full k-points, this state lies 0.8 meV per Fe below parallel spins. In the rougher runs, an opposed order at −0.4 meV per Fe has a gap in r²SCAN+U that is 0.14 eV wider than parallel spins'. The list leaves out further states, from −0.6 up.", "Occupations of the d shells' natural orbitals, out of 1 for each spin, with U = 2.5 eV on Fe: Fe4, majority 1.00 × 3, 0.99 × 2 and minority 0.99, 0.11, 0.08, 0.03, 0.02; Fe1, majority 1.00 × 3, 0.99 × 2 and minority 0.99, 0.11, 0.08, 0.02 × 2; Fe2, majority 1.00 × 3, 0.99 × 2 and minority 0.99, 0.10, 0.09, 0.03, 0.02; Fe3, majority 1.00 × 3, 0.99 × 2 and minority 0.99, 0.11, 0.08, 0.03, 0.02.", "These electrons may settle in several states, and this is the lowest that a search found in this cell.", "Band gap (r²SCAN+U): 2.81 eV, direct, at Γ. Both edges belong to the spin of the negative moments."]}, "run_times": {"this_calculation": ["The learned potential PET-OMat, first guess at the structure, which DFT may not use (56 atoms): 25 s on 4 vCPUs (AMD EPYC).", "r²SCAN+U single point, 42 runs: from 6 s (56 atoms, 16 k-points, light settings) to 7.3 min (112 atoms, 64 k-points, spin-polarised) on 16 vCPUs, summing to 38 min.", "r²SCAN+U search for the lowest filling of the orbitals, 3 runs (56 atoms, 8 k-points, spin-polarised, light settings): 41 s to 6.4 min each on 16 vCPUs, summing to 11 min.", "r²SCAN+U relaxation, 9 runs (spin-polarised): from 76 s (56 atoms, 3×3×3 k-mesh, 7 steps) to 7.2 min (112 atoms, 3×3×3 k-mesh, 7 steps) on 16 vCPUs, summing to 34 min.", "r²SCAN+U single point with band energies, 2 runs (56 atoms, 128 k-points, spin-polarised): 1.7 min (bands at 7 k-points) and 2.6 min (bands at 68 k-points) on 16 vCPUs (AMD EPYC).", "Together these used 23 vCPU-hours."]}}